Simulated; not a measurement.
{"material": "amorphous Sn₆₁Zn₂₄Ga₁₅ oxide", "family": "amorphous oxide semiconductors", "design": {"base": "Sn", "second": "Ga", "second_percent": 15, "third": "Zn", "third_percent": 24, "fourth": null, "fourth_percent": 0}, "nominal_atomic_percent": {"Ga": 5.59, "O": 62.76, "Sn": 22.72, "Zn": 8.94}, "method": "One cell of this glass, which learned potentials quenched from the melt and DFT then relaxed. One cell's values scatter about the glass's. Springs kept the hot anions from pairing. So fast a quench leaves more disorder than a real glass has, and the composition may really crystallise or unmix. VASP then calculated the cells in r²SCAN+rVV10 at one k-point, without spin. A cell counts as relaxed if no force is over 0.15 eV/Å. A learned potential proposes how the ions follow a strain or a field, and directions in which it slides are pinned. That can leave one cell's modulus a fifth too high. The moduli are Voigt's averages, an upper bound. Neighbours are counted within 1.32 times the cation's usual distance to its three nearest anions, and their means are over the cations. The mean bond length averages each kind of bond's median. The formation energy is from the elements' crystals and molecules, whose runs had their own cutoff and k-meshes, with no correction. The electrons' responses are plain r²SCAN's. ε∞ is from our DFT code, by perturbation theory on a 3×3×3 mesh, with the cells as VASP had relaxed them. The ions' part of κ is VASP's, with Born charges from a finite field at one k-point. The spectrum is VASP's, of independent electrons on a 3×3×3 mesh, with the empty bands raised by HSE06's shift. Tauc's line is fitted where α is 30,000 to 200,000 per cm, and no gap is given where it ends well below the cells' lowest transitions. The index is at 633 nm, from our DFT code's ε∞, with that spectrum's dispersion.", "check_against_measurements": {"summary": "Against measurements on dense films and bulk glasses of oxides and oxynitrides, this method's mean error, and its root-mean-square error in a change, were: density 1% low and 5% (45 cases); Young's modulus 18% low and 21% (29 cases); index 1% high and 3% (34 cases); dielectric constant κ 3% low and 37% (76 cases); Tauc gap 13% low and 23% (31 cases, and 1 with no value). Over amorphous materials of all sorts, they were 1% high and 2% for 50 bond lengths, and 1% high and 13% for 53 coordination numbers. No formation energy or thermal conductivity was compared. Those cases had ε∞ from VASP's finite field at one k-point, so the index and κ with our DFT code's ε∞ haven't been compared with measurements.", "properties": {"density": {"bar": "met", "least_change_taken_as_resolved": "12%"}, "Young's modulus": {"bar": "missed, with an error in a change of 21% (23% among films), against a bar of 11% and 64% for predicting no change", "least_change_taken_as_resolved": "26%"}, "refractive index": {"bar": "missed, with an error in a change of 4.1% among films, against a bar of 3.5% and 19% for predicting no change", "least_change_taken_as_resolved": "7%"}, "dielectric constant κ": {"bar": "missed, with an error in a change of 37% (45% among films), against a bar of 15% and 90% for predicting no change", "least_change_taken_as_resolved": "57%"}, "mean bond length": {"bar": "missed, with an error in a change of 2.7% among films, against a bar of 2% and 22% for predicting no change", "least_change_taken_as_resolved": "4%"}, "mean coordination number": {"bar": "missed, with an error in a change of 13% (15% among films), against a bar of 10% and 69% for predicting no change", "least_change_taken_as_resolved": "17%"}}}, "atoms_in_the_cell": {"Ga": 6, "O": 64, "Sn": 23, "Zn": 9}, "density_g_per_cm3": 6.191, "youngs_modulus_gpa": 127.135, "mean_coordination": 5.368, "mean_bond_length_angstrom": 2.034, "formation_energy_ev_per_atom": -1.76, "static_dielectric_constant": 13.755, "refractive_index": 2.084, "bulk_modulus_gpa": 118.551, "shear_modulus_gpa": 48.111, "electronic_dielectric_constant": 4.144, "hse06_gap_between_levels_at_gamma_ev": 2.444, "failures": [], "structure_from_the_learned_potential": {"cubic_cell_side_angstrom": 10.862, "positions_angstrom": {"Ga": [[4.277, 5.535, 5.826], [0.916, 6.813, 9.841], [6.286, 3.237, 4.481], [3.255, 3.204, 2.108], [10.489, 8.185, 5.563], [1.704, 3.543, 5.766]], "O": [[10.42, 10.699, 9.993], [9.806, 9.504, 6.672], [7.659, 2.605, 5.663], [3.877, 6.652, 1.726], [5.164, 9.248, 8.406], [5.433, 1.942, 7.688], [4.329, 2.258, 0.932], [1.38, 10.378, 7.879], [3.615, 6.718, 4.561], [2.03, 0.417, 0.768], [10.369, 5.815, 2.336], [2.859, 1.86, 9.291], [4.752, 6.731, 7.12], [9.883, 1.349, 6.668], [0.652, 5.001, 10.13], [8.38, 5.605, 4.786], [5.959, 4.82, 5.375], [4.296, 9.268, 1.344], [5.661, 0.506, 2.396], [8.12, 0.768, 3.578], [6.52, 10.417, 6.189], [10.786, 7.847, 8.783], [3.474, 9.026, 6.39], [2.653, 1.729, 2.942], [2.752, 6.951, 9.312], [7.86, 8.283, 9.363], [1.272, 7.639, 0.631], [9.513, 3.596, 3.26], [5.635, 0.735, 10.393], [6.533, 5.164, 8.361], [7.811, 5.583, 0.288], [5.357, 7.244, 10.431], [2.053, 4.435, 1.514], [2.086, 1.705, 6.05], [1.452, 4.573, 4.203], [1.558, 7.506, 3.327], [9.208, 3.607, 0.223], [1.075, 9.346, 5.267], [8.18, 0.93, 0.856], [6.88, 9.434, 0.691], [0.362, 2.288, 9.295], [9.668, 8.096, 3.887], [10.503, 10.016, 2.1], [5.219, 1.746, 4.704], [3.462, 3.968, 6.187], [0.023, 2.037, 1.322], [8.587, 2.486, 8.838], [7.999, 10.792, 8.624], [4.873, 9.218, 4.305], [9.041, 8.205, 1.165], [6.407, 3.268, 10.502], [10.473, 3.55, 5.616], [3.875, 4.254, 9.444], [2.856, 9.525, 9.871], [2.439, 10.154, 3.124], [7.119, 7.547, 6.022], [9.005, 4.877, 7.82], [0.074, 6.471, 5.803], [1.107, 4.051, 7.522], [4.201, 4.372, 3.177], [6.73, 3.456, 2.586], [6.698, 6.87, 2.358], [0.049, 0.95, 4.291], [7.224, 9.261, 3.366]], "Sn": [[2.832, 8.706, 4.5], [9.296, 2.104, 4.606], [7.919, 4.326, 9.578], [5.475, 8.637, 6.538], [7.436, 5.608, 6.585], [0.656, 0.228, 6.176], [2.593, 5.785, 3.021], [3.417, 7.911, 0.173], [9.502, 9.328, 8.645], [10.122, 3.16, 7.605], [10.778, 7.861, 2.162], [6.494, 9.942, 9.622], [6.292, 0.021, 4.296], [8.47, 10.065, 2.012], [1.944, 3.734, 9.29], [10.33, 5.233, 4.36], [7.29, 7.456, 0.34], [9.68, 1.698, 10.557], [6.417, 1.941, 1.188], [3.737, 0.246, 1.824], [0.915, 0.671, 2.506], [4.814, 2.411, 9.5], [1.619, 0.239, 9.694]], "Zn": [[4.063, 2.026, 6.288], [4.771, 6.036, 8.959], [5.484, 8.412, 2.591], [5.481, 5.439, 2.264], [7.246, 1.19, 7.247], [0.149, 4.151, 1.18], [7.826, 7.437, 4.077], [2.787, 8.733, 8.121], [8.427, 4.483, 1.901]]}}, "structure_relaxed_by_dft": {"cubic_cell_side_angstrom": 10.849, "positions_angstrom": {"Ga": [[4.265, 5.533, 5.824], [0.906, 6.794, 9.815], [6.263, 3.241, 4.476], [3.251, 3.2, 2.114], [10.467, 8.172, 5.561], [1.706, 3.533, 5.753]], "O": [[10.406, 10.671, 9.991], [9.773, 9.501, 6.659], [7.653, 2.629, 5.666], [3.89, 6.635, 1.713], [5.148, 9.258, 8.391], [5.439, 1.95, 7.684], [4.324, 2.258, 0.928], [1.355, 10.353, 7.873], [3.596, 6.718, 4.557], [2.029, 0.42, 0.766], [10.348, 5.806, 2.32], [2.862, 1.846, 9.273], [4.748, 6.736, 7.116], [9.865, 1.353, 6.671], [0.627, 4.981, 10.117], [8.376, 5.588, 4.784], [5.95, 4.832, 5.365], [4.294, 9.262, 1.329], [5.655, 0.515, 2.403], [8.106, 0.776, 3.582], [6.524, 10.405, 6.194], [10.741, 7.819, 8.757], [3.467, 9.031, 6.378], [2.65, 1.727, 2.957], [2.746, 6.93, 9.289], [7.843, 8.264, 9.338], [1.272, 7.625, 0.62], [9.502, 3.592, 3.251], [5.622, 0.732, 10.386], [6.522, 5.133, 8.342], [7.823, 5.589, 0.273], [5.352, 7.246, 10.407], [2.059, 4.436, 1.492], [2.08, 1.688, 6.051], [1.455, 4.567, 4.182], [1.556, 7.502, 3.303], [9.184, 3.59, 0.228], [1.069, 9.333, 5.256], [8.171, 0.926, 0.857], [6.874, 9.431, 0.696], [0.368, 2.27, 9.292], [9.655, 8.073, 3.874], [10.492, 10.006, 2.106], [5.213, 1.735, 4.709], [3.465, 3.955, 6.184], [0.022, 2.032, 1.328], [8.573, 2.486, 8.817], [7.995, 10.79, 8.635], [4.869, 9.207, 4.3], [9.033, 8.203, 1.149], [6.402, 3.269, 10.491], [10.468, 3.55, 5.608], [3.873, 4.248, 9.426], [2.847, 9.507, 9.86], [2.447, 10.137, 3.118], [7.123, 7.541, 6.029], [9.007, 4.886, 7.821], [0.084, 6.454, 5.797], [1.118, 4.044, 7.521], [4.196, 4.367, 3.194], [6.711, 3.471, 2.576], [6.698, 6.855, 2.351], [0.043, 0.949, 4.286], [7.217, 9.248, 3.368]], "Sn": [[2.825, 8.697, 4.495], [9.283, 2.111, 4.6], [7.913, 4.321, 9.569], [5.469, 8.632, 6.532], [7.432, 5.597, 6.576], [0.639, 0.222, 6.17], [2.594, 5.784, 3.004], [3.415, 7.896, 0.164], [9.482, 9.322, 8.635], [10.118, 3.165, 7.6], [10.762, 7.855, 2.146], [6.481, 9.932, 9.613], [6.285, 0.016, 4.301], [8.46, 10.057, 2.018], [1.943, 3.725, 9.293], [10.323, 5.229, 4.346], [7.28, 7.453, 0.336], [9.669, 1.688, 10.548], [6.416, 1.944, 1.189], [3.735, 0.25, 1.819], [0.921, 0.67, 2.509], [4.809, 2.405, 9.493], [1.617, 0.237, 9.679]], "Zn": [[4.056, 2.012, 6.294], [4.771, 6.021, 8.946], [5.474, 8.395, 2.582], [5.495, 5.404, 2.257], [7.258, 1.213, 7.253], [0.145, 4.135, 1.189], [7.811, 7.42, 4.071], [2.777, 8.717, 8.105], [8.423, 4.504, 1.898]]}}, "run_times": ["r²SCAN response to a field in our DFT code, 4 runs (97 to 102 atoms): 28 to 38 s each on one H100."]}